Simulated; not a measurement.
{"formula": "Fr2LiH3", "space_group": "Cmcm", "property": "spin–orbit splittings at the band edges", "method": {"name": "r²SCAN with spin–orbit coupling", "program": "dft", "known_error": "In our tests on 11 semiconductors with no atom heavier than tellurium, r²SCAN's split-off energies were typically 5% under the measured ones (in Carrier and Wei, arXiv:cond-mat/0403409), while its gaps are usually too narrow, and its spin splittings have had only one test against measurement (Sakano et al., arXiv:1205.3005)."}, "notes": ["The bands, and so the gap, were made self-consistent with spin–orbit coupling, with no atom moved.", "The crystal has an inversion, which with time reversal keeps every level twofold, so no band's spins are split.", "Coordinates of k are in the reciprocal axes of the conventional cell.", "The remaining notes are on the crystal's structure and ground state.", "Nearly all the compounds of Fr from which the hull is built are copies of like elements' compounds, so a missing competing phase is likelier than usual.", "The gap in r²SCAN+rVV10 is typically 20 to 30% too narrow, by our tests."], "structure": {"cell": {"a": 14.138, "b": 6.626, "c": 6.281}, "sites": [["Fr", "8g", 0.1492, 0.2428, 0.25], ["Li", "4c", 0, 0.8284, 0.25], ["H", "4a", 0, 0, 0], ["H", "8g", 0.123, 0.7078, 0.25]], "relaxed_in": "r²SCAN+rVV10", "starting_structure": "a guess, made by putting other elements into another crystal's structure, with its cell estimated from like compounds, by learned potentials and a fit to DFT's volumes"}, "values": {"r²SCAN_gap_without_the_coupling_eV": 3.21, "r²SCAN_gap_with_the_coupling_eV": 3.19, "valence_top_at": "near k = (0, 0, 0.32)", "conduction_bottom_at": "near k = (0.5, 0.5, 0.44)", "valence_spin_splitting_meV": 0, "valence_spin_splitting_coefficient_α_eV_Å": 0, "conduction_spin_splitting_meV": 0, "conduction_spin_splitting_coefficient_α_eV_Å": 0}, "ground_state": {"method": "r²SCAN+rVV10", "program": "dft", "energy_above_hull_meV_per_atom": 20, "magnetic_order": "none"}, "notes_on_the_results": {"notes": ["Without the coupling, neither edge is a threefold level that lies clear of the other bands, so no split-off energy is given."]}, "run_times": {"this_property": ["r²SCAN single point, 2 runs (12 atoms): 4 s (36 k-points) and 10 s (128 k-points) on 4 vCPUs (AMD EPYC).", "r²SCAN single point with band energies (12 atoms, 36 k-points, bands at 64 k-points): 4 s on 16 vCPUs (AMD EPYC).", "r²SCAN single point with band energies, 2 runs (12 atoms, 36 k-points): 7 s (bands at 24 k-points) and 10 s (bands at 44 k-points) on 4 vCPUs (AMD EPYC).", "r²SCAN+SOC single point with band energies (12 atoms, 36 k-points, with a search for the band edges over many further k-points): 80 s on 16 vCPUs (AMD EPYC).", "Together these used 24 vCPU-minutes."]}}